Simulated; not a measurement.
{"formula": "LiCaAlN2", "space_group": "P2_1/c", "property": "band gap under pressure", "method": {"name": "r²SCAN, from cells of slightly less and more volume with the shape and atoms relaxed, at 0 K", "program": "dft", "known_error": "In our tests of r²SCAN on nine mostly stiff crystals without moments, the gap's dE/d ln V was on average 1.0 eV from the measured one and its dE/dP 7 meV per GPa, though a soft crystal's error per GPa can be many times that."}, "notes": ["The remaining notes are on the crystal's structure and ground state.", "The gap in r²SCAN is typically 20 to 30% too narrow, by our tests."], "caution": "Some of these results are doubtful; see the notes after them.", "structure": {"cell": {"a": 5.751, "b": 6.845, "c": 5.783, "beta": 90.19}, "sites": [["Li", "4e", 0.132, 0.099, 0.0913], ["Ca", "4e", 0.4723, 0.1284, 0.759], ["Al", "4e", 0.1205, 0.6397, 0.0736], ["N", "4e", 0.2116, 0.1067, 0.4344], ["N", "4e", 0.2314, 0.647, 0.3928]], "relaxed_in": "r²SCAN", "starting_structure": "a calculated one from the Materials Project"}, "values": {"gap_slope_with_pressure_meV_per_GPa": -1.4, "gap_slope_with_log_volume_eV": 0.16, "least_direct_gap_slope_with_log_volume_eV": -0.24, "hydrostatic_bulk_modulus_GPa": 118}, "ground_state": {"method": "r²SCAN", "program": "dft", "energy_above_hull_meV_per_atom": 0, "band_gap_eV": 3.27, "magnetic_order": "none"}, "notes_on_the_results": {"notes": ["With 2% less and more volume (steps of 0.02 in ln V), and the shape and atoms relaxed, the pressure changes by +2.47 and −2.25 GPa, which is a bulk modulus of 118 GPa. Each 1% of volume changes a by 0.30%, b by 0.36% and c by 0.34%, and the angles too.", "The r²SCAN gap changes by −3 meV when squeezed and by +4 meV when stretched, so dE/d ln V is 0.16 eV and dE/dP is −1.4 meV per GPa.", "The least direct gap changes by +5 meV when squeezed and by −5 meV when stretched, so its dE/d ln V is −0.24 eV and its dE/dP is 2.0 meV per GPa.", "A slope of under 1 eV in the volume is within the method's error, so even its sign is unsure."]}, "run_times": {"this_property": ["r²SCAN relaxation in a fixed cell, 7 runs (20 atoms, 200 k-points): from 12 s (3 steps) to 27 s (4 steps) on 16 vCPUs (AMD EPYC), summing to 2.3 min.", "r²SCAN single point with band energies, 3 runs (20 atoms, bands at 68 k-points): from 8 s (48 k-points) to 11 s (36 k-points) on 16 vCPUs (AMD EPYC), summing to 29 s.", "Together these used 45 vCPU-minutes."]}}